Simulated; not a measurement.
{"formula": "MgCm2VO6", "space_group": "C2/m", "property": "effective masses", "method": {"name": "r²SCAN+U without spin–orbit coupling or phonons, as the bare bands' conductivity masses, averaged over each edge's carriers at 300 K", "program": "The DFT code and BoltzTraP2 26.3.1"}, "notes": ["A carrier's mass is the harmonic mean over directions.", "The distance to the next band is the least at one k-point, among the states within 0.1 eV of the edge.", "A density-of-states mass is that of one band with both spins which would hold as many carriers.", "The moments are held in their order, which a real crystal may have lost at 300 K. Another order, even of nearly the same energy, can halve or double a heavy mass.", "Values are capped at 50 mₑ. A heavier mass is only rough, and the interpolation's noise can make it far too light.", "These masses can depend strongly on the U, and with the same U two codes differed by a quarter in one of our tests. Real carriers in such a crystal may hop as small polarons, which are left out.", "In reality an actinide's 5f bands are much changed by spin–orbit coupling and by correlation, which are left out, so the figures for any edge that is made of them are only a rough guide.", "Coordinates of k are in the reciprocal axes of the conventional cell.", "The remaining notes are on the crystal's structure and ground state.", "Nearly all the compounds of Cm from which the hull is built are copies of like elements' compounds, so a missing competing phase is likelier than usual.", "In our tests on oxides, the gap in r²SCAN with a U missed measured ones by 0.5 eV on average, and was about as often too wide as too narrow.", "r²SCAN+U can choose the wrong magnetic order, or give one to a crystal that really has none.", "With a U, an order of the d orbitals can distort a crystal far more than it really does."], "caution": "Some of these results are doubtful; see the notes after them.", "structure": {"cell": {"a": 9.441, "b": 5.478, "c": 5.529, "beta": 125.81}, "sites": [["Mg", "2a", 0, 0, 0], ["Cm", "4i", 0.2501, 0, 0.77], ["V", "2d", 0, 0.5, 0.5], ["O", "4i", 0.2645, 0, 0.3595], ["O", "8j", 0.0558, 0.2536, 0.801]], "relaxed_in": "r²SCAN+U (U = 1 eV on V)", "starting_structure": "a guess, made by putting other elements into another crystal's structure, with its cell estimated from like compounds, by learned potentials and a fit to DFT's volumes"}, "values": {"electron_mass_mₑ": 3.3, "electron_masses_by_direction_mₑ": {"at 9° from a": 2.8, "at 9° from the normal to the ab plane": 3.5, "along b": 3.7}, "electron_density_of_states_mass_mₑ": 3.5, "effective_density_of_conduction_states_at_300_K_per_cm3": 1.6e+20, "conduction_bottom_at": "zone-boundary point k = (0.5, 0.5, −0.5)", "distance_to_the_next_conduction_band_of_its_spin_eV": 0.21, "distance_to_the_conduction_bottom_of_the_other_spin_eV": 0.73, "hole_mass_mₑ": 4.2, "hole_masses_by_direction_mₑ": {"along b": 2.2, "at 2° from c": 4.2, "at 2° from the normal to the bc plane": "over 50"}, "hole_density_of_states_mass_mₑ": 5.5, "effective_density_of_valence_states_at_300_K_per_cm3": 3.2e+20, "valence_top_at": "zone-boundary point k = (0.5, 0.5, −0.5)", "distance_to_the_next_valence_band_of_its_spin_eV": 1.18, "distance_to_the_valence_top_of_the_other_spin_eV": 1.0}, "ground_state": {"method": "r²SCAN+U", "program": "dft", "energy_above_hull_meV_per_atom": 11, "magnetic_order": "ferrimagnetic"}, "notes_on_the_results": {"notes": ["Holes, whose edge lies at the zone-boundary point k = (0.5, 0.5, −0.5): 2.19 mₑ along b, 4.20 at 2° from c and 68 at 2° from the normal to the bc plane, with a harmonic mean of 4.22. Their density-of-states mass, that of one band with both spins which would hold as many carriers as all their valleys do, is 5.48 mₑ. At the edge's own wavevector, the next band of its spin lies 1.48 eV lower. Among the states within 0.1 eV of the edge, that vertical distance falls to about 1.18 eV. The other spin's edge lies about 1.00 eV lower.", "The gap of these bands, 1.06 eV, is well under HSE06's, 2.66, so their edges may be other states than the real ones, or have other shapes.", "The remaining notes are on the crystal's structure and ground state.", "The crystal's relaxation began in space group R-3 with 10 atoms in the primitive cell, and didn't keep that symmetry."], "on_the_method": {"known_error": "We have no test on magnets or on bands as narrow as its electrons' and holes', whose masses depend strongly on the functional and the U, and whose real carriers often hop as small polarons."}}, "run_times": {"this_property": ["r²SCAN+U single point with band energies, 5 runs (10 atoms, 7×7×7 k-mesh, spin-polarised): from 32 s (bands at 54 k-points) to 2.5 min (bands at 320 k-points) on 16 vCPUs, summing to 7.3 min.", "BoltzTraP2, band interpolation and Boltzmann transport (10 atoms, 3 bands, 583 irreducible k-points): 14 s on 4 vCPUs (AMD EPYC).", "Together these used 2.0 vCPU-hours."]}}